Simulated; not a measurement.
{"film": "CuAl2", "face": "θ-CuAl₂(101)", "precursor": "Cu(dmap)2", "co_reactants": ["Al(C2H5)3"], "abbreviations": {"Hdmap": "1-dimethylamino-2-propanol, C5H13NO", "dmap": "1-dimethylamino-2-propoxide, C5H12NO"}, "about": "A calculated cycle of thermal atomic layer deposition (ALD), in growth on one face of the film itself, so it says nothing of nucleation on another material. Its values are calculated, and use a measurement only where they say so. The precursor and the process may never have been tried, and volatility wasn't calculated. * marks an adsorbed species, (g) a gas and (s) a solid. Formulas show which atoms are joined, and no multiple bonds.", "caveat": "In rev-vdW-DF2's tests of this slab with Cl, CO and an adatom, a finer k-mesh than the energies' moved an energy of adsorption by up to 0.03 eV (2.5%), a wider cell (where the site was the same) by 0.01 eV (1.1%), and more held layers by 0.11 eV (10.4%), where the percentages are of those energies' mean size. By rev-vdW-DF2's static energies this ending would take up more Al even at the film's Al-poor limit, so a lone fragment here binds to a face that would probably be partly covered. The film is taken to be this form of the crystal, though it may grow in another, or be amorphous.", "series": ["Thermal ALD on θ-CuAl₂(101) with Al(C2H5)3, in which the metal's precursor changes", "Thermal ALD on θ-CuAl₂(101) from Cu(dmap)2, in which the co-reactant changes", "Thermal ALD from Cu(dmap)2 and Al(C2H5)3, in which the film or its face changes"], "conditions": "Cu(dmap)2 at 10 Pa for 2 s, then Al(C2H5)3 at 100 Pa for 10 s, each followed by 5 s in vacuum. Single Al(C2H5)3 units are in equilibrium with larger molecules, which are taken to land as such units with no barrier.", "method": {"slab": "The slab was cut from the crystal at rev-vdW-DF2's lattice (a = 6.044, c = 4.870 Å), and is 6.3 Å thick, with its lowest 42% of atoms held and Al and Cu outermost. In rev-vdW-DF2 its surface energy is 20% above that of the lowest face that was tried, (001), at chemical potentials midway between those of the film's equilibria with its two neighbouring solids.", "dft": "Plane-wave PAW DFT in our DFT code. Each adsorbed fragment and each step was calculated alone on a slab about 11 to 14 Å wide. Learned potentials proposed poses and paths, and rev-vdW-DF2 gave the structures and the adsorbates' harmonic vibrations. r²SCAN+rVV10, optB88-vdW and RPBE are single points on those. optB88-vdW is close kin to rev-vdW-DF2, so their agreement shows little. RPBE has no dispersion, and can leave a molecule unbound on those structures, which acts as a false barrier to its landing, so its kinetics means little for bulky precursors.", "network": "The steps were listed by rule: the loss of each ligand, the scissions of small fragments, chosen transfers of H and of ligands, and the ways to volatile products. A step outside that list may be faster. A metal complex or silane that any of our cycles doses is taken only in the pose in which it lands, even where a step makes it on the face. Some have a form that is lower by 0.2 to about 2 eV, so such a step can be far too slow. A larger ligand breaks down only by the one or two routes that a rough search with the learned potential PET-MAD found easiest, and takes H in one order. That choice matters: for one Ru precursor, adding other cycles' carbon fragments cut the growth 7 to 600 times, and the precursor's own deposition thousands of times. The co-reactant by itself runs on all this cycle's steps, which depend on the precursor's ligands, so its own deposit, and whether growth counts as self-limited, can differ greatly between cycles on one face.", "rates": "Harmonic transition-state theory, on the adsorbates' own modes less a saddle's lowest, with those under 50 cm⁻¹ raised to that, and ideal gases with their full entropy. There's no tunnelling, and equivalent paths count once. Diffusion and a molecule's landing in its adsorbed state are assumed to have no barrier. An atom joins or leaves a solid, with no barrier, as a bare adatom. On a flat face a lone one usually lies well above the solid, so the last ligand may leave more easily at a real step or island. A metal atom can also do so with one of the face's O, as at a kink, and in a further run with one halogen. Either can give etching, which may or may not be real. Where DFT's layers of a compound film's own elements, or of Al or Zn, gather into islands, atoms also pass straight between those and the solids, which can speed etching as well as growth, though a step's values are a lone adatom's. Other atoms first have to leave theirs.", "simulation": "Our own mean-field rate equations, with 15 sites a nm² and nothing fitted to measurements, ran from the clean face for up to 100 cycles. Residues can go on building up for thousands, so even a growth that isn't marked as still changing may later fall, or stop. By-products never return, one with a metal, Si or B but no C or H leaves no faster than its vapour pressure in that functional allows (where it isn't also a reactant, and the calculated solids and 100 Pa of O2 can make it up; RPBE's is often many powers of ten above the others', and can give false etching), and the face keeps its structure. In a cycle, residues stay on top and block the face, and a solid that their chemical potentials favour is only noted. The precursor was also run by itself, on the steps that all its cycles on this face share, and once more with its metal's carbides, nitrides, oxides and phosphides free to grow and one atomic layer of the film within reach. Any carbon of its own can also become graphite, with no barrier, in a third such run, and in no other. In those three its own O, and its N except on a nitride, are crowded as its other fragments are. No other solid has a surface of its own, so the model can miss the growth of an oxide that ends a real window. The cycles ended sooner only where they repeated exactly, or were very slow to integrate. Any others are marked as still changing if their deposit varied by over 5% plus 0.005 atoms a nm² in the last 30, unless they swing. A swing's mean can depend on the time steps. The metal and each calculated compound of the film's two elements can grow, with no barrier to nucleation or to mixing, though a bare metal atom reaches a compound only through its pure solid, and one atomic layer of the earlier film can react in each cycle, or in the whole of a reactant's run by itself. Many windows rest on that depth. Bare foreign adatoms that are under 1e-20 a site name no solid, unless the face also holds islands of them, or bare carbon chains.", "crowding": "A fragment's binding weakens as in DFT's layers of it, or of one with the same two or more atoms other than H, and steeply beyond the densest, which a small cell can make too sharp for a large ligand. Any other, and NH3, is raised by the layer's spreading pressure times its van der Waals footprint, and if it's volatile by at most its binding. Any attraction in DFT's layers is left out, unless single atoms gather into islands. A gas with a calculated vapour pressure counts as volatile above 1e-4 Pa, a sharp switch that can itself start or stop the growth. Only this cycle's own layers lend their curves, so another cycle on this face may crowd the same fragment differently. A molecule that may lie on top of the layer takes almost no room, so one that evaporates slowly can pile up past a layer. A metal complex's saddle is raised as its reactants are, and any other by the mean of its two sides. There are no hydrogen bonds between unlike species, so NH3 and H2O are hindered too much. In 5678 of our rev-vdW-DF2 calculations of a fragment or a saddle in a layer of another, made after this rule was chosen, the mean rise was 0.52 eV, and 0.80 eV by this rule, whose mean error was 0.50 eV (77% of the rises' mean size). 40% of those layers were of O, CO, Cl or F, and 75% on pure metals. A full layer can jam, since a step's products need their whole size in it, which can give a false lack of growth. Growth can be very sensitive to those sizes: making one residue 7% smaller cut one cycle's a hundredfold, and giving fragments that differ only in H their own sizes, in place of one, moved some onsets by over 200 K, in several functionals alike. The model also assumes that H crowds only H, that bare metal atoms crowd only each other, that a co-reactant's own O, N, halogen, Si, B, Al or Zn species crowd only each other (but for O beside a halide or oxide precursor), and that all the rest crowd each other. In DFT's layers those groups do crowd each other. The assumption stands in for a real layer's defects and for reactions on top of it, so the groups' amounts can add up to more than a real face holds. One further run has a single group. Where a layer was calculated in two cells, and its lone fragment binds more strongly in the wider one than in the narrower, that gain is left out, as is any smaller repulsion."}, "checks_against_measurements": ["This model missed our pass mark against published processes (70% of each outcome right, and temperatures within 50 K, better than guessing their median and 75% in order). So did an earlier version, whose cases guided its changes. It ran at its own doses, on flat faces, and is fitted to no case, but wasn't built blind to any. Growth counted, self-limited or not, at any temperature that the paper tried, unless one foreign solid stayed favoured. The figures are rev-vdW-DF2's. Its new cases are too few for a pass. Of 6 processes that grew the metal, it grew it in 3, but all of those are just old cases with one more dose. In 6 that grew an oxide or a nitride, it grew no metal, but nothing else either. For 7 precursors, its temperatures of decomposition were a mean 219 K from the published ones (42% of the absolute temperature; +162 K with its sign), or 120 K (23%; +40 K) if their carbon can become graphite, against 85 K for guessing their median. Many of the published ones are only upper bounds, and one is disputed. On the old cases, which are no test of the changes, it grew the metal in 19 of the 24 that did (RPBE in 4, and rev-vdW-DF2 in 2 if every adsorbate crowds every other), and wrongly in 3 of the 11 that didn't. It was off by 78 K (16%; +58 K) in 18 lowest reported temperatures of growth, against 47 K for guessing, and by 267 K (50%; +255 K) in 8 of decomposition, or 126 K (24%; +37 K) with graphite, against 86 K. Temperatures outside 50 to 650 °C count as those ends, and without graphite 9 of the 15 precursors didn't decompose below 650 °C. Most of the processes that grew the metal burn the ligands of Ru, Rh or Ir, and none confirms the model's growth from a chloride, or of a silicide or an aluminide.", "The model also missed our pass mark on published processes for Co, Cu, Ni, Pt, W and four nitrides, with no silicide or aluminide among them. They were listed beforehand, but the model was then changed after runs on closely related cycles, and a few weren't calculated. In rev-vdW-DF2 it grew the metal in 13 of 15 that did (7 if every adsorbate crowds every other, and 4 in RPBE), though two of those were only a Cu precursor's own decomposition. The count stayed at 13 until more of nitrogen's steps were added, which made it 14, but that came after these results had been seen, so the gain is no test. It grew the metal in just 2 of 12 more that had been set aside as poorer tests. It grew a conducting nitride in 2 of 10 that did, and only from 450 °C. Of 28 that gave an oxide, another nitride or nothing, it wrongly grew the conductor in 11 (4 with that crowding), and nothing in 14. With O₂ or O₃ as the only co-reactant, all 12 processes of Co, Cu, Ni and W really gave oxides, but it gave the metal in 7. It was off by a mean 122 K (23% of the absolute temperature; +89 K with its sign) in 11 lowest reported temperatures of growth, most of all on the nitrides, against 79 K for guessing their median. In 11 temperatures of decomposition, many only bounds and none on Cu or Ni, it was off by 264 K (51%; +264 K), or 135 K (26%; +84 K) with graphite, against 66 K. Those figures count as 650 °C the 2 that didn't grow below that, and the 7 that didn't decompose (1 with graphite).", "Against the tabulated enthalpies of 26 whole reactions of 12 precursors (halides, carbonyls and RuO₄), for each molecule of precursor, the mean absolute error was 1.57 eV (47% of the mean size) in rev-vdW-DF2, 1.59 (47%) in r²SCAN+rVV10, 1.94 (57%) in optB88-vdW and 1.76 (52%) in RPBE. Every one was too far uphill in every method, so the methods' spread doesn't show this error. VASP repeated three of them in all but RPBE, and was a further 0.05 to 0.36 eV uphill (2% to 13% of the error). In rev-vdW-DF2, 93 differences between them of over 0.3 eV (5.1 on average) were 15% off, and 95% had the right sign. So rev-vdW-DF2 missed our pass mark (0.5 eV and 15%). For 3 that burn two precursors' ligands, the mean absolute error was 5.53 eV (8.9% of the mean size) in rev-vdW-DF2, 4.46 (7.1%) in r²SCAN+rVV10, 5.67 (9.1%) in optB88-vdW and 4.88 (7.8%) in RPBE. So rev-vdW-DF2 missed our pass mark (the same).", "Against 15 barriers of small molecules on Ru, Rh, Ir and NiAl, derived from measurements (three are those of functionals that match molecular beams, one of them RPBE), the mean absolute error was 0.41 eV (46% of the mean size) in rev-vdW-DF2, 0.50 (55%) in r²SCAN+rVV10, 0.35 (39%) in optB88-vdW and 0.16 (18%) in RPBE. On average rev-vdW-DF2 put the 7 from the gas 0.56 eV (77%) too low, the 5 splittings on the surface 0.29 eV (31%) too low and the 3 recombinations 0.28 eV (22%) too high. In rev-vdW-DF2, 29 differences between them of over 0.2 eV (0.87 on average) were 58% off, and 86% had the right sign. So rev-vdW-DF2 missed our pass mark (0.2 eV and 25%, with differences under 50% off and 85% right in sign). RPBE met it. Trends between faces are barely tested. No measured case had a halogen, a precursor or a large ligand, or was on Mo or a silicide.", "Against 9 binding energies of H, O and small molecules on Ru, Rh and Ir, derived from measurements, the mean absolute error was 0.33 eV (29% of the mean size) in rev-vdW-DF2, 0.49 (43%) in r²SCAN+rVV10, 0.33 (29%) in optB88-vdW and 0.29 (25%) in RPBE. In rev-vdW-DF2, all of them were too strong. RPBE's error is mostly that of NH₃ and two alkanes, which it binds too weakly or not at all. In rev-vdW-DF2, 7 differences between them of over 0.2 eV (0.61 on average) were 25% off, and 100% had the right sign. So rev-vdW-DF2 missed our pass mark (0.2 eV and 25%, with differences under 50% off and 85% right in sign). Trends between faces are barely tested. No measured case had a halogen, a precursor or a large ligand, or was on Mo or a compound."], "this_network": {"fragments": 99, "steps": {"with a saddle": 144, "with no saddle on their lowest proposed path": 3, "with an estimated top": 2}, "layers": 20}, "how_steps_are_given": "Each functional's list is the reaction energy and the barrier (electronic, in eV), and log10 of the rate constant per second at 200, 300 and 400 °C. All are for the bare face, and count from reactants that lie apart, so crowding changes them. A rate is the constant times each reactant's coverage, and a landing's is for one site at its dose's pressure. The bonds and the prefactor are rev-vdW-DF2's, and the prefactor goes with the electronic barrier at 300 °C. The lists of fastest steps rank only scissions, chosen transfers and desorption, and not additions or most other reverse steps, which may be faster.", "cycle": {"simulation": "rev-vdW-DF2's at 400 °C", "outcome": "no growth of CuAl2, with solid Al2O3 favoured; the co-reactant by itself, from the clean face, goes on depositing its own metal", "route": "A closed route for one unit of film, which doesn't run at any useful rate. It's pieced together from the commonest steps in any of that simulation's cycles, with a preference for taking up a co-reactant and for ordinary by-products.", "net": {"reaction": "Cu(dmap)2(g) + 2 Al(C2H5)3(g) → CuAl2(s) + Hdmap(g) + CH3N(CH3)CH2C(CH3)O(g) + 6 C2H4(g) + 3 H2(g)", "electronic energy, and free energy at 200, 300 and 400 °C with each gas at 1 bar, in eV": {"rev-vdW-DF2": [4.22, -1.99, -3.09, -4.19], "r²SCAN+rVV10": [5.12, -1.08, -2.19, -3.28], "optB88-vdW": [4.52, -1.68, -2.79, -3.88], "RPBE": [3.08, -3.13, -4.23, -5.33]}, "agreement": "The functionals agree on the sign at 300 °C, where they differ by up to 2.04 eV, or 66% of its mean size.", "by_other_methods": {"about": "Enthalpy at 298 K, partly from measurement. The gases and the solid's free atoms are in each method, in Gaussians, with rev-vdW-DF2's vibrations. The atoms condense by their elements' measured enthalpies of sublimation (CRC Handbook, 2000), and a compound forms from its elements in rev-vdW-DF2. It has no spin–orbit coupling, whose lowering of a heavy atom would put deposition further downhill. No rate or simulation uses it. Against the tabulated enthalpies of 12 reductions of gaseous halides and oxides by H₂, the mean absolute error was 0.46 eV (20% of the mean size) in ωB97M-V, 0.55 (23%) in ωB97M(2) and 0.35 (15%) in CCSD(T). So ωB97M-V missed our pass mark (0.5 eV and 15%). On the 26 reactions by which the slabs' methods were checked, the mean absolute error was 0.72 eV (21% of the mean size) in ωB97M-V, 0.85 (25%) in ωB97M(2) and 0.32 (9.4%) in CCSD(T). On the 3 that burn ligands, the mean absolute error was 1.68 eV (2.7% of the mean size) in ωB97M-V, 1.68 (2.7%) in ωB97M(2) and 0.32 (2.1%) in CCSD(T) (on the 1 that gave a value). No scored case had Rh or Ir.", "enthalpy_at_25_°C_eV": {"ωB97M-V": 4.13, "ωB97M(2)": 4.11}}}, "doses": [{"dose": "Cu(dmap)2", "sum": "2/7 CuAl2(s) + Cu(dmap)2(g) → 1/7 Cu9Al4(s) + Hdmap(g) + CH3N(CH3)CH2C(CH3)O(g)", "steps": [{"step": "Cu(dmap)2(g) → Cu(dmap)2*", "rev-vdW-DF2": [-4.11, 0.0, 3.7, 3.7, 3.6], "r²SCAN+rVV10": [-4.27, 0.0, 3.7, 3.7, 3.6], "optB88-vdW": [-4.36, 0.0, 3.7, 3.7, 3.6], "RPBE": [-2.34, 0.0, 3.7, 3.7, 3.6]}, {"step": "Cu(dmap)2* → Cu(dmap)* + dmap*, with no saddle by assumption", "note": "Many starts of Cu(dmap)2* fell apart as they relaxed on the learned potential PET-MAD, so the simulation lets it split and rejoin with no saddle, beside any path that has one. DFT didn't test that.", "reaction_energy_eV": {"rev-vdW-DF2": -1.47, "r²SCAN+rVV10": -1.61, "optB88-vdW": -1.38, "RPBE": -1.08}}, {"step": "Cu(dmap)* → Cu* + dmap*", "rev-vdW-DF2": [-0.17, 0.39, 8.9, 9.5, 10.0], "r²SCAN+rVV10": [-0.01, 0.52, 7.4, 8.3, 9.0], "optB88-vdW": [-0.21, 0.35, 9.3, 9.9, 10.3], "RPBE": [-0.08, 0.31, 9.7, 10.2, 10.6], "bonds_at_the_saddle": "Cu–N 2.96 Å", "log10_prefactor": 12.9}, {"step": "dmap* → CH3N(CH3)CH2C(CH3)O* + H*", "rev-vdW-DF2": [0.7, 1.66, -2.6, 0.2, 2.2], "r²SCAN+rVV10": [0.46, 1.66, -2.6, 0.2, 2.2], "optB88-vdW": [0.79, 1.72, -3.2, -0.3, 1.7], "RPBE": [0.86, 1.67, -2.7, 0.1, 2.1], "bonds_at_the_saddle": "C–H 2.13 Å", "log10_prefactor": 14.8}, {"step": "dmap* + H* → Hdmap*", "rev-vdW-DF2": [0.94, 1.28, 0.6, 2.9, 4.5], "r²SCAN+rVV10": [1.03, 1.44, -1.1, 1.5, 3.3], "optB88-vdW": [1.04, 1.37, -0.4, 2.1, 3.8], "RPBE": [0.78, 1.22, 1.3, 3.5, 5.0], "bonds_at_the_saddle": "O–H 1.38 Å", "log10_prefactor": 14.2}, {"step": "Hdmap* → Hdmap(g)", "rev-vdW-DF2": [1.43, 1.43, 3.9, 6.3, 8.0], "r²SCAN+rVV10": [1.63, 1.63, 1.7, 4.6, 6.5], "optB88-vdW": [1.52, 1.52, 2.9, 5.5, 7.4], "RPBE": [0.16, 0.16, 13.0, 13.1, 13.1], "log10_prefactor": 18.9}, {"step": "CH3N(CH3)CH2C(CH3)O* → CH3N(CH3)CH2C(CH3)O(g)", "rev-vdW-DF2": [2.09, 2.09, -1.0, 2.7, 5.2], "r²SCAN+rVV10": [2.41, 2.41, -4.5, -0.2, 2.8], "optB88-vdW": [2.16, 2.16, -1.9, 2.0, 4.7], "RPBE": [0.48, 0.48, 13.0, 13.1, 13.1], "log10_prefactor": 21.0}, {"step": "Cu* → Cu(s)", "reaction_energy_eV": {"rev-vdW-DF2": 0.0, "r²SCAN+rVV10": 0.02, "optB88-vdW": -0.02, "RPBE": 0.13}}, {"step": "9/14 CuAl2(s) → 1/14 Cu9Al4(s) + Al*", "times": "4/9", "reaction_energy_eV": {"rev-vdW-DF2": 0.14, "r²SCAN+rVV10": 0.04, "optB88-vdW": 0.16, "RPBE": 0.14}}, {"step": "4 Cu(s) + Al* → Cu4Al(s)", "times": "1/4", "reaction_energy_eV": {"rev-vdW-DF2": -0.59, "r²SCAN+rVV10": -0.56, "optB88-vdW": -0.6, "RPBE": -0.64}}, {"step": "9/7 Cu4Al(s) + Al* → 4/7 Cu9Al4(s)", "times": "0.1944", "reaction_energy_eV": {"rev-vdW-DF2": -0.86, "r²SCAN+rVV10": -0.88, "optB88-vdW": -0.8, "RPBE": -0.81}}]}, {"dose": "Al(C2H5)3", "sum": "1/7 Cu9Al4(s) + 2 Al(C2H5)3(g) → 9/7 CuAl2(s) + 6 C2H4(g) + 3 H2(g)", "steps": [{"step": "Al(C2H5)3(g) → Al(C2H5)3*", "times": "2", "rev-vdW-DF2": [-1.17, 0.0, 4.9, 4.8, 4.8], "r²SCAN+rVV10": [-1.39, 0.0, 4.9, 4.8, 4.8], "optB88-vdW": [-1.23, 0.0, 4.9, 4.8, 4.8], "RPBE": [0.08, 0.08, -1.6, -1.2, -0.9]}, {"step": "Al(C2H5)3* → Al(C2H5)2* + C2H5*, with no saddle by assumption", "times": "2", "note": "Many starts of Al(C2H5)3* fell apart as they relaxed on the learned potential PET-MAD, so the simulation lets it split and rejoin with no saddle, beside any path that has one. DFT didn't test that.", "reaction_energy_eV": {"rev-vdW-DF2": -0.3, "r²SCAN+rVV10": -0.35, "optB88-vdW": -0.31, "RPBE": -0.51}}, {"step": "Al(C2H5)2* → Al(C2H5)* + C2H5*", "times": "2", "rev-vdW-DF2": [-0.14, 0.4, 7.8, 8.5, 9.0], "r²SCAN+rVV10": [-0.34, 0.22, 9.7, 10.1, 10.4], "optB88-vdW": [-0.02, 0.47, 7.0, 7.9, 8.5], "RPBE": [-0.2, 0.55, 6.2, 7.2, 7.9], "bonds_at_the_saddle": "Al–C 2.47 Å", "log10_prefactor": 12.0}, {"step": "Al(C2H5)* → Al* + C2H5*", "times": "2", "rev-vdW-DF2": [0.07, 4.4, 5.7, 6.7], "r²SCAN+rVV10": [-0.01, 0.78, 4.0, 5.4, 6.4], "optB88-vdW": [0.07, 0.77, 4.1, 5.5, 6.5], "RPBE": [0.21, 0.95, 2.2, 4.0, 5.2], "bonds_at_the_saddle": "Al–C 2.34 Å", "log10_prefactor": 12.3}, {"step": "C2H5* → C2H4* + H*", "times": "6", "rev-vdW-DF2": [0.65, 1.35, -0.5, 1.8, 3.4], "r²SCAN+rVV10": [0.65, 1.48, -1.9, 0.6, 2.4], "optB88-vdW": [0.63, 1.39, -0.9, 1.4, 3.1], "RPBE": [0.85, 1.42, -1.3, 1.2, 2.9], "bonds_at_the_saddle": "C–H 1.70 Å", "log10_prefactor": 13.6}, {"step": "C2H4* → C2H4(g)", "times": "6", "rev-vdW-DF2": [0.51, 0.51, 11.4, 12.2, 12.8], "r²SCAN+rVV10": [0.61, 0.61, 10.3, 11.4, 12.1], "optB88-vdW": [0.55, 0.55, 10.9, 11.8, 12.5], "RPBE": [-0.09, 0.0, 13.0, 13.1, 13.1], "log10_prefactor": 16.7}, {"step": "2/19 Cu9Al4(s) + Al* → 9/19 Cu2Al3(s)", "times": "19/14", "reaction_energy_eV": {"rev-vdW-DF2": -0.13, "r²SCAN+rVV10": -0.08, "optB88-vdW": -0.17, "RPBE": -0.12}}, {"step": "Cu2Al3(s) + Al* → 2 CuAl2(s)", "times": "9/14", "reaction_energy_eV": {"rev-vdW-DF2": -0.18, "r²SCAN+rVV10": 0.04, "optB88-vdW": -0.13, "RPBE": -0.19}}, {"step": "2 H* → H2*", "times": "3", "rev-vdW-DF2": [0.45, 1.13, 1.8, 3.9, 5.4], "r²SCAN+rVV10": [0.78, 1.2, 1.1, 3.3, 4.8], "optB88-vdW": [0.41, 1.2, 1.1, 3.3, 4.9], "RPBE": [0.34, 1.17, 1.5, 3.6, 5.1], "bonds_at_the_saddle": "H–H 1.23 Å", "log10_prefactor": 13.9}, {"step": "H2* → H2(g)", "times": "3", "rev-vdW-DF2": [0.04, 0.04, 11.5, 11.4, 11.4], "r²SCAN+rVV10": [0.04, 0.04, 11.6, 11.5, 11.4], "optB88-vdW": [0.06, 0.06, 11.4, 11.3, 11.3], "RPBE": [-0.01, 0.0, 12.1, 11.9, 11.7], "log10_prefactor": 11.8}]}]}, "competing_reactions": {"fastest_steps_of_each_reactant_and_ligand": {"Cu(dmap)2*": [{"step": "Cu(dmap)2* → Cu(dmap)* + dmap*, with no saddle by assumption", "values": "as above"}, {"step": "Cu(dmap)2* → Cu(dmap)* + dmap*", "rev-vdW-DF2": [-1.47, 0.22, 9.9, 10.3, 10.6], "r²SCAN+rVV10": [-1.61, 0.17, 10.4, 10.7, 10.9], "optB88-vdW": [-1.38, 0.21, 9.9, 10.3, 10.6], "RPBE": [-1.08, 0.31, 8.9, 9.5, 9.9], "bonds_at_the_saddle": "Cu–N 2.89 Å", "log10_prefactor": 12.2}, {"step": "Cu(dmap)2* + H* → Cu(dmap)* + Hdmap*", "note": "Its top isn't a converged saddle, but is held where a learned potential's was.", "rev-vdW-DF2": [-0.53, 5.1, 6.5, 7.5], "r²SCAN+rVV10": [-0.58, 0.79, 4.7, 6.1, 7.1], "optB88-vdW": [-0.35, 0.79, 4.7, 6.2, 7.2], "RPBE": [-0.3, 0.79, 4.7, 6.1, 7.1], "log10_prefactor": 13.1}, {"step": "Cu(dmap)2* → Cu(dmap)2(g)", "rev-vdW-DF2": [4.11, 4.11, -24.9, -17.5, -12.3], "r²SCAN+rVV10": [4.27, 4.27, -26.6, -18.9, -13.5], "optB88-vdW": [4.36, 4.36, -27.5, -19.6, -14.1], "RPBE": [2.34, 2.34, -6.1, -1.9, 1.0], "log10_prefactor": 18.7}], "Al(C2H5)3*": [{"step": "Al(C2H5)3* → Al(C2H5)2* + C2H5*", "note": "Its lowest proposed path had no saddle. Any further barrier is the height of a pose on that path over the lowest one.", "rev-vdW-DF2": [-0.3, 0.06, 11.2, 11.3, 11.4], "r²SCAN+rVV10": [-0.35, 0.06, 11.2, 11.4, 11.4], "optB88-vdW": [-0.31, 0.08, 11.0, 11.2, 11.3], "RPBE": [-0.51, 0.05, 11.3, 11.4, 11.5], "log10_prefactor": 11.9}, {"step": "Al(C2H5)3* → Al(C2H5)3(g)", "rev-vdW-DF2": [1.17, 1.17, 6.1, 8.1, 9.5], "r²SCAN+rVV10": [1.39, 1.39, 3.8, 6.2, 7.9], "optB88-vdW": [1.23, 1.23, 5.5, 7.6, 9.0], "RPBE": [-0.08, 0.0, 13.0, 13.1, 13.1], "log10_prefactor": 18.4}], "dmap*": [{"step": "dmap* → CH3CHCH2N(CH3)CH3* + O*", "rev-vdW-DF2": [-0.69, 1.14, 2.2, 4.1, 5.5], "r²SCAN+rVV10": [-0.81, 0.94, 4.3, 5.9, 7.0], "optB88-vdW": [-0.81, 1.12, 2.5, 4.3, 5.7], "RPBE": [-0.42, 1.17, 1.9, 3.9, 5.3], "bonds_at_the_saddle": "C–O 2.32 Å", "log10_prefactor": 14.2}, {"step": "dmap* → CH3N(CH3)CH2C(CH3)O* + H*", "values": "as above"}, {"step": "dmap* → CH3N(CH2)CH2CH(CH3)O* + H*", "rev-vdW-DF2": [0.52, 1.68, -3.5, -0.6, 1.4], "r²SCAN+rVV10": [0.41, 1.48, -1.4, 1.1, 2.9], "optB88-vdW": [0.52, 1.79, -4.6, -1.6, 0.6], "RPBE": [0.57, 1.87, -5.5, -2.3, 0.0], "bonds_at_the_saddle": "C–H 1.64 Å", "log10_prefactor": 14.1}], "C2H5*": [{"step": "C2H5* → CH3CH* + H*", "rev-vdW-DF2": [0.55, 1.26, 0.5, 2.6, 4.1], "r²SCAN+rVV10": [0.49, 1.24, 0.8, 2.9, 4.3], "optB88-vdW": [0.59, 1.33, -0.3, 2.0, 3.6], "RPBE": [0.7, 1.42, -1.2, 1.3, 2.9], "bonds_at_the_saddle": "C–H 1.91 Å", "log10_prefactor": 13.7}, {"step": "C2H5* → C2H4* + H*", "values": "as above"}, {"step": "C2H5* → CH2* + CH3*", "rev-vdW-DF2": [0.41, 1.98, -7.0, -3.5, -1.0], "r²SCAN+rVV10": [0.29, 2.06, -7.9, -4.2, -1.6], "optB88-vdW": [0.39, 1.99, -7.1, -3.6, -1.1], "RPBE": [0.54, 2.09, -8.2, -4.4, -1.8], "bonds_at_the_saddle": "C–C 2.40 Å", "log10_prefactor": 13.9}]}, "the_precursor_alone": {"about": "One dose and purge of the precursor on the clean face at 400 °C, in rev-vdW-DF2's simulation.", "gases_given_off_less_taken_up_per_nm2": {"Cu(dmap)2(g)": -28, "Hdmap(g)": 24, "CH3N(CH3)CH2C(CH3)O(g)": 14, "CH3CHCHN(CH3)CH3(g)": 13, "CH3CHCH2(g)": 2.2, "H2(g)": 1.9, "CH3NCH2(g)": 1.7}, "left_on_each_nm2": {"O*": 15, "Cu*": 6.5, "Al(dmap)*": 2.5}, "one_of_its_routes": "1/5 CuAl2(s) + Cu(dmap)2(g) → 2/5 Cu3Al(s) + Hdmap(g) + CH3N(CH3)CH2C(CH3)O(g)", "steps": [{"step": "Cu(dmap)2(g) → Cu(dmap)2*", "values": "as above"}, {"step": "Cu(dmap)2* → Cu(dmap)* + dmap*, with no saddle by assumption", "values": "as above"}, {"step": "Cu(dmap)* → Cu* + dmap*", "values": "as above"}, {"step": "dmap* → CH3N(CH3)CH2C(CH3)O* + H*", "values": "as above"}, {"step": "dmap* + H* → Hdmap*", "values": "as above"}, {"step": "Hdmap* → Hdmap(g)", "values": "as above"}, {"step": "CH3N(CH3)CH2C(CH3)O* → CH3N(CH3)CH2C(CH3)O(g)", "values": "as above"}, {"step": "Cu* → Cu(s)", "values": "as above"}, {"step": "3/5 CuAl2(s) → 1/5 Cu3Al(s) + Al*", "times": "1/3", "reaction_energy_eV": {"rev-vdW-DF2": 0.17, "r²SCAN+rVV10": 0.07, "optB88-vdW": 0.18, "RPBE": 0.17}}, {"step": "3 Cu(s) + Al* → Cu3Al(s)", "times": "1/3", "reaction_energy_eV": {"rev-vdW-DF2": -0.78, "r²SCAN+rVV10": -0.77, "RPBE": -0.78}}]}, "by_thermodynamics": {"about": "Each reactant's most favourable overall reaction by itself or with the film, whatever its rate, among the calculated solids and this network's gases, by rev-vdW-DF2's free energy at 300 °C.", "Cu(dmap)2": {"reaction": "53/3 CuAl2(s) + Cu(dmap)2(g) → 2/3 Al2O3(s) + 10/3 Al4C3(s) + 56/3 CuAl(s) + 2 AlN(s) + 12 H2(g)", "electronic energy, and free energy at 200, 300 and 400 °C with each gas at 1 bar, in eV": {"rev-vdW-DF2": [-14.65, -22.4, -23.42, -24.47], "r²SCAN+rVV10": [-16.7, -24.45, -25.47, -26.52], "optB88-vdW": [-17.44, -25.18, -26.21, -27.25], "RPBE": [-9.52, -17.27, -18.29, -19.34]}, "agreement": "The functionals agree on the sign at 300 °C, where they differ by up to 7.92 eV, or 34% of its mean size."}, "Al(C2H5)3": {"reaction": "7 CuAl2(s) + Al(C2H5)3(g) → 2 Al4C3(s) + 7 CuAl(s) + 15/2 H2(g)", "electronic energy, and free energy at 200, 300 and 400 °C with each gas at 1 bar, in eV": {"rev-vdW-DF2": [-0.59, -4.89, -5.46, -6.04], "r²SCAN+rVV10": [-1.11, -5.41, -5.98, -6.56], "optB88-vdW": [-1.54, -5.85, -6.41, -7.0], "RPBE": [1.91, -2.39, -2.96, -3.54]}, "agreement": "The functionals agree on the sign at 300 °C, where they differ by up to 3.45 eV, or 66% of its mean size."}}, "decomposition_in_the_gas": {"method": "Single points in Gaussian bases in our DFT code, on PBE0-D3(BJ) structures, for the single steps that a search with the learned potential OrbMol-v2 found likeliest. Saddles have transition-state theory's rates, and bonds that break without one a ceiling, from rejoining at every collision. The rates are for 10 Pa of the vapour in 100 Pa of N2, and are forward ones alone, so less is lost where the products rejoin. Surfaces, chains and routes of several steps aren't counted, and can be far faster. Against 5 measured rates of silanes' and aluminium alkyls' eliminations at high pressure, the rates were off by a mean factor of 18.1 in ωB97M-V, 19.8 in PBE0-D3(BJ) and 86.0 in r²SCAN-D4. As free-energy barriers, in ωB97M-V, 8 differences between them of over 0.2 eV (0.68 on average) were 29% off, and 100% had the right sign. So ωB97M-V missed our pass mark (tenfold, with differences under 50% off and 85% right in sign). No transition metal's rate was checked, nor the slowing at low pressure. These rates aren't in the simulation.", "Cu(dmap)2": {"fastest_at_400_°C": "Cu(dmap)2 → CuH(dmap) + CH3N(CH3)CH2C(CH3)O", "log10 of the calculated channels' forward rate per second at 200, 300 and 400 °C": {"ωB97M-V": [-3.4, -0.4, 1.7], "PBE0-D3(BJ)": [-2.5, 0.4, 2.4], "r²SCAN-D4": [-1.3, 1.3, 3.2], "ωB97M(2)": [-3.2, -0.2, 1.9]}}, "Al(C2H5)3": {"fastest_at_400_°C": "Al(C2H5)3 → AlH(C2H5)2 + C2H4", "log10 of the calculated channels' forward rate per second at 200, 300 and 400 °C": {"ωB97M-V": [-1.5, 1.0, 2.8], "PBE0-D3(BJ)": [-0.8, 1.6, 3.3], "r²SCAN-D4": [0.5, 2.6, 4.2], "ωB97M(2)": [-2.0, 0.6, 2.4], "CCSD(T)": [-1.8, 0.8, 2.6]}}}}, "simulated_growth": {"about": "Simulated every 25 °C. Growth is the metal's atoms a nm² in the last cycle, and counts from 0.15. It's unlimited, as in chemical vapour deposition, if it's over 30 or if a dose of the precursor by itself still deposits over a quarter as much after 200 to 1,900 s of it, on the shared steps, which lack any traps or routes that this cycle's add. That deposit may then still be changing, by tenfold or more. What one reactant deposits otherwise is named at about that share, and etching is a net loss of the metal. Such rates assume an endless supply of gas. Self-limited growth needn't be saturated, since the cycle may clear the residues that stop a reactant by itself. A window is where growth is self-limited, the metal's share of the deposit is within 9 at.% of the film's, the precursor doesn't go on depositing with its residues, and no foreign solid is named. One is named only if it's favoured at the end of every dose (in unlimited growth, of the precursor's), among the elements and the incomplete set of compounds, nearly all binary, that were calculated. The face also has to hold over one atom a nm² of each of its foreign elements, even if only in whole ligands, so a solid may be favoured within a window too. Of several, the one that gains most for each of its atoms is named, though another may be more stable. Where the cycles swing, and no solid passes that test in all of them, one that passes it in over half of them is named. Wherever growth passed those tests as self-limited, up to five cycles were also run with the precursor's dose 100 times as long, and likewise with that of any co-reactant with Al or Zn. The precursor's part of a deposit is its metal, and that co-reactant's is all the rest. Unless that part was then under 4.5 atoms a nm², or under 7.5 times the usual growth, whole runs followed with the dose 10 and 100 times as long, and one that swings gives its mean. A rise from one length to the next is steep if each usual dose's length adds over 0.15 atoms a nm², and over a quarter of the usual growth. Growth doesn't count as self-limited where that part passes 45 atoms a nm² (80 for the precursor on a metal, with a co-reactant of Si or B, or with one of Al or Zn where the precursor alone deposits under 0.15) with or after a steep rise, even if it then levels off. Where the hundredfold dose gave under 45, but over 13.5 and over 22.5 times the usual growth, a dose 1,000 times as long was run too, which counts only if its own rise is steep. All those runs start from the clean face, which a longer dose can poison sooner, so a rise can be missed. The amounts are given up to 400 °C, and not for the further runs. All four functionals put every checked deposition from a halide, a carbonyl or RuO4 too far uphill, by about half of its enthalpy's mean size, so a lack of growth, or etching, may be false even where they agree.", "doubt": "As the precursor lands, a ligand already lets go of much of its hold on the metal, so its binding includes that, and its first barriers aren't those of the whole molecule. Whether a search finds such a form is partly chance, and can make similar precursors' binding differ by over 2 eV. The precursor's carbon has no sink in the model's main runs, so any that stays shuts the face, and limits the growth by assumption. A lack of deposition by the precursor alone, or a window's upper end, is therefore no sign that it's stable. In the other limit, if its carbon can also become graphite with no barrier, which may be too easy, the precursor alone still stops up to 650 °C in rev-vdW-DF2. Other residues, or fragments that don't reach bare C, can still shut the face, so that is no sign of stability either. Near or below the simulated amounts of Cu*, dmap* and O*, DFT's layers rebuild the face or react, so their saturation is unsure, and a real face may go on reacting.", "rev-vdW-DF2": {"outcomes": {"50 to 150 °C": "no growth of CuAl2, with solid C favoured", "175 to 250 °C": "no growth of CuAl2; the co-reactant by itself, from the clean face, goes on depositing its own metal", "275 to 300 °C": "no growth of CuAl2, with solid Al2O3 favoured; the co-reactant by itself, from the clean face, goes on depositing its own metal", "325 °C": "no growth of CuAl2, with solid C favoured; the co-reactant by itself, from the clean face, goes on depositing its own metal", "350 to 450 °C": "no growth of CuAl2, with solid Al2O3 favoured; the co-reactant by itself, from the clean face, goes on depositing its own metal", "475 to 500 °C": "growth, off the film's composition, with solid C favoured; the co-reactant by itself, from the clean face, goes on depositing its own metal", "525 °C": "growth, off the film's composition, with solid Al2O3 favoured; the co-reactant by itself, from the clean face, goes on depositing its own metal", "550 to 575 °C": "growth, off the film's composition, with solid C favoured; the co-reactant by itself, from the clean face, goes on depositing its own metal", "600 °C": "growth, off the film's composition, with solid C favoured; a dose converts or removes nearly all of the main solid within reach, so the amounts may depend on that assumed depth; the co-reactant by itself, from the clean face, goes on depositing its own metal", "625 °C": "growth, with solid C favoured; a dose converts or removes nearly all of the main solid within reach, so the amounts may depend on that assumed depth; the co-reactant by itself, from the clean face, goes on depositing its own metal", "650 °C": "unlimited growth, off the film's composition, with solid Al2O3 favoured; a dose converts or removes nearly all of the main solid within reach, so the amounts may depend on that assumed depth; the co-reactant by itself, from the clean face, goes on depositing its own metal"}, "°C": [100, 150, 200, 250, 300, 350, 400], "Cu in a cycle": [0, 0.093, 0.11, 0.14, 0, 0, 0.0083], "Al in a cycle": [0, 0, 0, 0, 0, 0.005, 0], "Cu from the precursor alone, with no sink for its carbon": [0, 0.012, 0.027, 0.027, 0.024, 0.013, 0.027], "Cu from the precursor alone, if its residues can form solids, and its carbon graphite, with no barrier": [0, 0.012, 0.027, 0.028, 0.026, 0.014, 0.0084], "atoms from Al(C2H5)3 alone, in one dose after a long exposure of the clean face": [0, 0.14, 3.7, 55, 510, 3400, 16000], "still_changing_in_the_last_cycle": "150, 200 to 225 and 450 °C", "earlier_cycles_that_did_grow_where_the_last_doesn't,_if_ten_or_more": {"125 °C": 11, "150 °C": 61, "175 °C": 16, "200 °C": 59, "225 °C": 47, "250 °C": 21, "275 °C": 12}, "where_the_layer_swings_from_cycle_to_cycle_so_that_the_last_ones'_mean_is_given": "475 °C", "C left in broken ligands by its first dose": [0.4, 1.0, 1.1, 0.012, 0.0088, 0.02, 0.034], "at_400_°C_where_the_cycles_give_no_growth": {"left_on_each_nm2": {"O*": 15, "Cu*": 5.8, "Al*": 0.42}, "most_limiting_step": "None was confirmed. Making C2H5* → C2H4* + H* ten times faster both ways raises the growth a few cycles later from 0.0081 to 0.14, the most of 14 tried that pile up no residue, but that gain fades. Over the last 20 of 200 more cycles the mean growth is 0.0032 with that haste, and 0.0062 without. No other step was followed so long."}}, "r²SCAN+rVV10": {"outcomes": {"50 °C": "no growth of CuAl2, with solid Al2O3 favoured", "75 to 550 °C": "no growth of CuAl2, with solid C favoured", "575 °C": "no growth of CuAl2, with solid C favoured; the co-reactant by itself, from the clean face, goes on depositing its own metal", "600 to 650 °C": "the cycles deposit an excess of the co-reactant's metal, with solid C favoured; the co-reactant by itself, from the clean face, goes on depositing its own metal"}, "°C": [100, 150, 200, 250, 300, 350, 400], "Cu in a cycle": [0, 0, 0, 0, 0, 0, 0], "Al in a cycle": [0, 0, 0, 0, 0, 0, 0], "Cu from the precursor alone, with no sink for its carbon": [0, 0.025, 0, 0, 0, 0, 0], "Cu from the precursor alone, if its residues can form solids, and its carbon graphite, with no barrier": [0, 0.025, 0, 0, 0, 0, 0], "still_changing_in_the_last_cycle": "525 to 550 and 600 °C", "earlier_cycles_that_did_grow_where_the_last_doesn't,_if_ten_or_more": {"75 °C": 11, "100 °C": 11, "200 °C": 13}, "C left in broken ligands by its first dose": [0.65, 1.4, 2.4, 0.33, 0, 0.0056, 0.0093], "at_400_°C_where_the_cycles_give_no_growth": {"left_on_each_nm2": {"O*": 15, "Cu*": 4.9, "Al(dmap)*": 2.5, "Al*": 0.97}, "most_limiting_step": "None was confirmed. Making Cu(dmap)2* → Cu(dmap)* + dmap* ten times faster both ways raises the growth a few cycles later from 8.8e-05 to 0.0004, the most of 15 tried that pile up no residue, but that gain fades. Over the last 20 of 200 more cycles the mean growth is 6.5e-05 with that haste, and 4e-05 without. No other step was followed so long."}}, "optB88-vdW": {"outcomes": {"50 °C": "no growth of CuAl2, with solid Al2O3 favoured", "75 to 125 °C": "no growth of CuAl2, with solid C favoured", "150 °C": "self-limited growth, off the film's composition, with solid C favoured", "175 to 200 °C": "no growth of CuAl2, with solid C favoured; the co-reactant by itself, from the clean face, goes on depositing its own metal", "225 °C": "growth, off the film's composition, with solid C favoured; the co-reactant by itself, from the clean face, goes on depositing its own metal", "250 to 300 °C": "growth, off the film's composition; the co-reactant by itself, from the clean face, goes on depositing its own metal", "325 to 425 °C": "no growth of CuAl2, with solid Al2O3 favoured; the co-reactant by itself, from the clean face, goes on depositing its own metal", "450 to 575 °C": "growth, off the film's composition, with solid Al2O3 favoured; the co-reactant by itself, from the clean face, goes on depositing its own metal", "600 °C": "growth, off the film's composition, with solid Al2O3 favoured; a dose converts or removes nearly all of the main solid within reach, so the amounts may depend on that assumed depth; the co-reactant by itself, from the clean face, goes on depositing its own metal", "625 °C": "growth, off the film's composition, with solid C favoured; the co-reactant by itself, from the clean face, goes on depositing its own metal", "650 °C": "the cycles deposit an excess of the co-reactant's metal, off the film's composition, with solid C favoured; a dose converts or removes nearly all of the main solid within reach, so the amounts may depend on that assumed depth; the co-reactant by itself, from the clean face, goes on depositing its own metal"}, "°C": [100, 150, 200, 250, 300, 350, 400], "Cu in a cycle": [0, 1.2, 0.09, 0.44, 0.15, 0.018, 0.056], "Al in a cycle": [0, 0, 0, 0, 0, 0, 0.02], "Cu from the precursor alone, with no sink for its carbon": [0, 0.03, 0.063, 0.026, 0.016, 0.028, 0.016], "Cu from the precursor alone, if its residues can form solids, and its carbon graphite, with no barrier": [0, 0.03, 0.063, 0.027, 0.016, 0.015, 0.0085], "atoms from Al(C2H5)3 alone, in one dose after a long exposure of the clean face": [0, 0.053, 1.6, 27, 260, 1700, 7400], "still_changing_in_the_last_cycle": "150 to 175, 225 to 300 and 450 °C", "earlier_cycles_that_did_grow_where_the_last_doesn't,_if_ten_or_more": {"175 °C": 72, "200 °C": 19, "325 °C": 12}, "C left in broken ligands by its first dose": [0, 4.8, 4.0, 0.026, 0, 0.015, 0.031], "at_125_°C_where_the_cycles_give_no_growth": {"left_on_each_nm2": {"O*": 5.0, "Cu*": 2.5, "Al(dmap)*": 2.5, "dmap*": 2.1}, "most_limiting_step": "dmap* → CH3N(CH3)CH2C(CH3)O* + H*, in the dose and purge of Cu(dmap)2. Its barrier on the bare face is 1.72 eV. Made ten times faster both ways, it raises the growth a few cycles later from 0.014 to 0.058, the most of 1 tried that pile up no residue. Over the last 20 of 200 more cycles the mean growth is 0.043 with that haste, and 0.0063 without."}}, "RPBE": {"outcomes": {"50 to 75 °C": "no growth of CuAl2, with solid Al2O3 favoured", "100 to 250 °C": "no growth of CuAl2, with solid C favoured", "275 to 500 °C": "no growth of CuAl2, with solid C favoured; the co-reactant by itself, from the clean face, goes on depositing its own metal", "525 to 575 °C": "no growth of CuAl2, with solid Al2O3 favoured; the co-reactant by itself, from the clean face, goes on depositing its own metal", "600 °C": "growth, off the film's composition, with solid Al2O3 favoured; the co-reactant by itself, from the clean face, goes on depositing its own metal", "625 °C": "growth, with solid Al2O3 favoured; the co-reactant by itself, from the clean face, goes on depositing its own metal", "650 °C": "growth, off the film's composition, with solid Al2O3 favoured; the co-reactant by itself, from the clean face, goes on depositing its own metal"}, "°C": [100, 150, 200, 250, 300, 350, 400], "Cu in a cycle": [0, 0, 0, 0, 0, 0, 0], "Al in a cycle": [0, 0, 0, 0, 0, 0, 0], "Cu from the precursor alone, with no sink for its carbon": [0.029, 0, 0, 0, 0, 0, 0], "Cu from the precursor alone, if its residues can form solids, and its carbon graphite, with no barrier": [0.023, 0, 0, 0, 0, 0, 0], "atoms from Al(C2H5)3 alone, in one dose after a long exposure of the clean face": [0, 0, 0, 0.1, 0.85, 3.6, 8.0], "still_changing_in_the_last_cycle": "575 °C", "earlier_cycles_that_did_grow_where_the_last_doesn't,_if_ten_or_more": {"100 °C": 11, "125 °C": 13, "150 °C": 11}, "where_the_layer_swings_from_cycle_to_cycle_so_that_the_last_ones'_mean_is_given": "600 to 650 °C", "C left in broken ligands by its first dose": [0.006, 0.0095, 0.015, 0, 0, 0, 0], "at_400_°C_where_the_cycles_give_no_growth": {"left_on_each_nm2": {"O*": 13, "Cu*": 5.6, "Al(dmap)*": 2.5, "Al*": 1.1}, "most_limiting_step": "None was confirmed. Making Cu(dmap)2* → Cu(dmap)* + dmap* ten times faster both ways raises the growth a few cycles later from 0.0016 to 0.0066, the most of 8 tried that pile up no residue, but that gain fades. Over the last 20 of 200 more cycles the mean growth is 0.001 with that haste, and 0.00057 without. No other step was followed so long."}}, "rev-vdW-DF2, if every adsorbate crowds every other": {"50 to 150 °C": "no growth of CuAl2, with solid Al2O3 favoured", "175 to 200 °C": "no growth of CuAl2, with solid C favoured", "225 °C": "no growth of CuAl2, with solid Al2O3 favoured", "250 to 650 °C": "no growth of CuAl2, with solid Al2O3 favoured; the co-reactant by itself, from the clean face, goes on depositing its own metal"}}, "one_simulated_cycle": {"about": "Cycle 100 of rev-vdW-DF2's simulation at 400 °C, on each nm². Only the largest amounts are given.", "doses": [{"dose": "Cu(dmap)2", "gases_given_off_less_taken_up": {}, "left_after_its_purge": {"O*": 15, "Cu*": 5.8, "Al*": 0.42}, "change_in_solids": {}}, {"dose": "Al(C2H5)3", "gases_given_off_less_taken_up": {"C2H4(g)": 0.025, "Al(C2H5)3(g)": -0.014, "H2(g)": 0.011, "C2H6(g)": 0.0052}, "left_after_its_purge": {"O*": 15, "Cu*": 5.8, "Al*": 0.42}, "change_in_solids": {}}], "atoms_still_piling_up_in_each_cycle": {"Al": 0.0056}}, "simulated_window_up_to_400_°C": {"rev-vdW-DF2": "none", "r²SCAN+rVV10": "none", "optB88-vdW": "none", "RPBE": "none", "agreement": "No functional has one.", "rev-vdW-DF2, if every adsorbate crowds every other": "none", "self-limited growth, without the window's other conditions": {"rev-vdW-DF2": "none", "r²SCAN+rVV10": "none", "optB88-vdW": "150 °C", "RPBE": "none"}}}